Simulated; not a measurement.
{"material": "P6₃/mcm Zr₅Al₃C(10-10) on Im-3m Fe(110)", "family": "joints between two conductors", "design": {"substrate": "Fe", "film": "Zr5Al3C", "fit": 1}, "method": "One abrupt interface between two stoichiometric slabs in vacuum, at 0 K, with the film strained to the substrate. Each crystal was relaxed beforehand in r²SCAN+rVV10 in VASP. The learned potential PET-MAD ranked its faces and endings, and with D3 chose the arrangement, and but for a ferromagnet set the film's thinning and inner displacements and each slab's far face, which DFT holds as they are. r²SCAN+rVV10 in our DFT code (PAW, 480 eV, dipole correction) relaxed up to 6 Å on each side of the interface, and the same atoms of each slab alone, for up to three pairs of endings. The values are those of the pair with the highest work of separation less what its two cuts cost in the potential.", "check_against_measurements": {"summary": "The works were compared with published values for 30 pairs. The 6 pairs of solid elements, whose values rest on estimated surface energies, were 0.27 J/m² off (root mean square), but the 24 of a metal on a carbide, nitride or boride, mostly measured as liquid drops and then raised by 28% (the median by which the solid metals' calculated surface energies exceed their liquids' measured surface tensions), were 1.3 J/m² too high on average, and their differences hardly beat predicting none (1.15 against 1.26 J/m²). The work functions of 41 faces, nearly all of elements, were 0.31 eV off, and 0.11 eV too low on average. Works between other compounds, and the distance, are unchecked. About a fifth of the library was added after this comparison: most of its magnets, ordered alloys and semimetals, every crystal of over 24 atoms, and those with Pr, Nd or a noble gas.", "properties": {"work of separation": {"bar": "missed, with an error in a change of 1.18 J/m², against a bar of 0.45 and 1.44 for predicting no change", "least_change_taken_as_resolved": "1.45 J/m²"}, "contact potential": {"bar": "missed, with an error in a change of 0.41 eV, against a bar of 0.30 and 0.82 for predicting no change", "least_change_taken_as_resolved": "0.45 eV"}}}, "warnings": ["Nothing tests whether the two crystals would react, or whether this interface could be grown. Other faces, endings or oxygen contents can give very different values."], "substrate": {"formula": "Fe", "space_group": "Im-3m", "lattice_lengths_A": [2.855, 2.855, 2.855], "face": "(110)", "cells_in_the_ending": 1, "outer_planes_before_relaxing": "Fe, Fe at 2.0 Å", "bare_work_function_eV": 5.02}, "film": {"formula": "Zr5Al3C", "space_group": "P6_3/mcm", "lattice_lengths_A": [8.297, 8.297, 5.617], "face": "(10-10)", "cells_in_the_ending": 1, "outer_planes_before_relaxing": "Al₂, Zr₂ at 0.5 Å, Zr₂ at 1.3 Å, Zr₂Al₂C₂ at 2.9 Å", "bare_work_function_eV": 4.59}, "fit": "1 cell of Zr₅Al₃C(10-10) on 8 of Fe(110), with [0001] along [001], in 46.1 Å² and 84 atoms; the film is strained by +1.7% and −2.7% in the plane and +0.2% along its normal", "values": {"work_of_separation_J_per_m2": 3.89, "shortest_distance_across_A": 2.45, "contact_potential_eV": -0.43}, "standard_errors": {}, "definitions": {"work_of_separation_J_per_m2": "The energy to part the interface into two relaxed slabs, with the film still strained.", "shortest_distance_across_A": "The shortest distance between an atom of the substrate and one of the film.", "contact_potential_eV": "The film's work function less the substrate's, on the bare faces that join."}, "search": ["the learned potential PET-MAD, with D3's dispersion, relaxed 32 placings, and has a work of separation of 4.81 J/m² for this one", "Zr₅Al₃C ends, before relaxing and in one cell of its face, in Al₂, Zr₂ at 0.5 Å, Zr₂ at 1.3 Å, Zr₂Al₂C₂ at 2.9 Å", "the potential has no spin, and was given Cr in place of Fe", "in the search, ferromagnetic Fe kept its bulk's structure throughout"], "other_endings": [], "bonding": "shortest distance across 2.45 Å (Al–Fe, the film's atom first); contacts within 1.17 times their covalent radii and 0.7 Å of both atoms' shortest: Al–Fe 13.0 per nm² at 2.45–2.48 Å, Zr–Fe 21.7 per nm² at 2.71–3.10 Å", "structure": {"cell_A": [[3.297, 4.662, 0.0], [-6.593, 4.662, 0.0], [0.0, 0.0, 38.4]], "symbols": "Fe Fe Fe Fe Fe Fe Fe Fe Fe Fe Fe Fe Fe Fe Fe Fe Fe Fe Fe Fe Fe Fe Fe Fe Fe Fe Fe Fe Fe Fe Fe Fe Fe Fe Fe Fe Fe Fe Fe Fe Fe Fe Fe Fe Fe Fe Fe Fe Al Al Zr Zr Zr Zr Zr Zr Al Al C C Zr Zr Zr Zr Al Al Al Al Zr Zr Zr Zr Zr Zr Al Al C C Zr Zr Zr Zr Al Al", "substrate_atoms": 48, "positions_from_the_learned_potential_A": [[-2.47, 3.5, 6.77], [-3.3, 2.33, 8.79], [-2.47, 3.5, 10.81], [-3.3, 2.33, 12.83], [-2.47, 3.5, 14.85], [-3.3, 2.33, 16.87], [-3.3, 5.83, 6.77], [-4.12, 4.66, 8.79], [-3.3, 5.83, 10.81], [-4.12, 4.66, 12.83], [-3.3, 5.83, 14.85], [-4.12, 4.66, 16.87], [-5.77, 5.83, 6.77], [0.0, 0.0, 8.79], [0.82, 1.17, 10.81], [0.0, 0.0, 12.83], [0.82, 1.17, 14.85], [0.0, 0.0, 16.87], [-0.0, 3.5, 6.77], [-0.82, 2.33, 8.79], [-0.0, 3.5, 10.81], [-0.82, 2.33, 12.83], [-0.0, 3.5, 14.85], [-0.82, 2.33, 16.87], [-0.82, 5.83, 6.77], [-1.65, 4.66, 8.79], [-0.82, 5.83, 10.81], [-1.65, 4.66, 12.83], [-0.82, 5.83, 14.85], [-1.65, 4.66, 16.87], [-1.65, 8.16, 6.77], [-2.47, 6.99, 8.79], [-1.65, 8.16, 10.81], [-2.47, 6.99, 12.83], [-1.65, 8.16, 14.85], [-2.47, 6.99, 16.87], [-4.12, 8.16, 6.77], [-4.94, 6.99, 8.79], [-4.12, 8.16, 10.81], [-4.94, 6.99, 12.83], [-4.12, 8.16, 14.85], [-4.94, 6.99, 16.87], [1.65, 5.83, 6.77], [0.82, 4.66, 8.79], [-1.65, 1.17, 10.81], [0.82, 4.66, 12.83], [-1.65, 1.17, 14.85], [0.82, 4.66, 16.87], [-3.68, 6.0, 31.63], [-1.27, 0.97, 31.63], [-0.83, 5.84, 31.2], [-2.47, 3.49, 30.94], [-2.54, 8.78, 30.28], [0.9, 2.88, 30.28], [-3.47, 5.92, 28.72], [-1.47, 1.07, 28.73], [-0.94, 4.35, 28.72], [-0.71, 7.3, 28.72], [-4.12, 8.16, 28.71], [-5.77, 5.83, 28.7], [0.91, 2.87, 27.11], [-2.55, 8.78, 27.11], [-0.82, 5.83, 26.25], [-2.47, 3.5, 26.43], [-1.28, 0.99, 25.84], [-3.67, 6.0, 25.84], [-0.37, 3.68, 24.43], [-4.58, 3.31, 24.43], [-4.12, 8.16, 24.02], [-5.77, 5.83, 23.84], [0.74, 6.46, 23.12], [-2.38, 5.19, 23.12], [-0.17, 3.61, 21.57], [-4.76, 3.38, 21.57], [-4.25, 6.62, 21.6], [2.61, 5.03, 21.6], [-0.82, 5.83, 21.49], [-2.47, 3.5, 21.49], [-2.45, 5.23, 19.87], [-2.49, 1.76, 19.87], [-4.12, 8.16, 19.21], [0.82, 1.17, 19.31], [-4.64, 3.29, 18.83], [-0.3, 3.7, 18.83]], "relaxed_positions_A": [[-2.47, 3.5, 6.77], [-3.3, 2.33, 8.79], [-2.47, 3.5, 10.81], [-3.3, 2.33, 12.83], [-2.47, 3.5, 14.86], [-3.31, 2.34, 16.93], [-3.3, 5.83, 6.77], [-4.12, 4.66, 8.79], [-3.3, 5.83, 10.81], [-4.12, 4.66, 12.83], [-3.29, 5.83, 14.84], [-4.07, 4.76, 16.88], [-5.77, 5.83, 6.77], [0.0, 0.0, 8.79], [0.82, 1.17, 10.81], [0.0, -0.0, 12.83], [0.82, 1.17, 14.84], [0.07, -0.03, 16.85], [0.0, 3.5, 6.77], [-0.82, 2.33, 8.79], [0.0, 3.5, 10.81], [-0.82, 2.33, 12.83], [-0.01, 3.5, 14.85], [-0.87, 2.24, 16.88], [-0.82, 5.83, 6.77], [-1.65, 4.66, 8.79], [-0.82, 5.83, 10.81], [-1.65, 4.66, 12.83], [-0.82, 5.83, 14.86], [-1.63, 4.65, 16.93], [-1.65, 8.16, 6.77], [-2.47, 6.99, 8.79], [-1.65, 8.16, 10.81], [-2.47, 6.99, 12.83], [-1.64, 8.15, 14.85], [-2.54, 6.93, 16.88], [-4.12, 8.16, 6.77], [-4.94, 6.99, 8.79], [-4.12, 8.16, 10.81], [-4.95, 7.0, 12.83], [-4.12, 8.16, 14.84], [-5.01, 7.03, 16.85], [1.65, 5.83, 6.77], [0.82, 4.66, 8.79], [-1.65, 1.17, 10.81], [0.82, 4.66, 12.83], [-1.65, 1.17, 14.84], [0.89, 4.73, 16.88], [-3.68, 6.0, 31.62], [-1.27, 0.97, 31.62], [-0.83, 5.84, 31.19], [-2.47, 3.49, 30.93], [-2.54, 8.78, 30.27], [0.91, 2.88, 30.27], [-3.47, 5.92, 28.71], [-1.47, 1.07, 28.72], [-0.93, 4.36, 28.71], [-0.71, 7.3, 28.71], [-4.12, 8.16, 28.7], [-5.77, 5.83, 28.69], [0.91, 2.87, 27.1], [-2.55, 8.78, 27.1], [-0.82, 5.83, 26.24], [-2.47, 3.5, 26.42], [-1.28, 0.99, 25.83], [-3.66, 6.0, 25.83], [-0.37, 3.68, 24.42], [-4.58, 3.32, 24.42], [-4.12, 8.16, 24.01], [-5.77, 5.83, 23.83], [0.73, 6.47, 23.1], [-2.38, 5.19, 23.1], [-0.17, 3.6, 21.54], [-4.77, 3.4, 21.54], [-4.25, 6.62, 21.56], [2.61, 5.04, 21.56], [-0.82, 5.83, 21.46], [-2.47, 3.5, 21.46], [-2.43, 5.22, 19.86], [-2.51, 1.77, 19.86], [-4.12, 8.16, 19.15], [0.83, 1.17, 19.25], [-4.66, 3.31, 18.77], [-0.28, 3.68, 18.77]], "largest_force_eV_per_A": 0.041}, "run_times": ["structure search with the learned potential PET-MAD and D3 (84 atoms): 102 s on 16 vCPUs (AMD EPYC).", "r²SCAN+rVV10 relaxation of a slab in our DFT code, 2 runs (84 atoms): 2,262 to 4,257 s each on 16 vCPUs (AMD EPYC, Intel Xeon).", "r²SCAN+rVV10 single point of a slab in our DFT code, 3 runs (36 to 84 atoms): 27 to 501 s each on 16 vCPUs (AMD EPYC, Intel Xeon).", "r²SCAN+rVV10 relaxation of a slab in our DFT code, 2 runs (36 to 48 atoms): 25 to 52 s each on 16 vCPUs (AMD EPYC)."]}